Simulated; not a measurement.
{"formula": "ScSbTe3", "space_group": "Pnma", "property": "point defect", "of": {"defect": "Sb on Te's site", "site": ["Te", "4c", 0.2885, 0.25, 0.2102]}, "method": {"name": "r²SCAN+rVV10 supercell at one k-point, searched from several starting structures in PBEsol, corrected for its size, and set against HSE06's band edges", "program": "VASP 6.6.1, with our DFT code for the band edges and the permittivity, and pydefect 0.10.1 for the correction", "known_error": "This sort of defect wasn't checked systematically, but donors' levels deeper than 0.1 eV were 0.4 eV from measured ones on average, and anion vacancies' 0.6 eV; formation energies were 0.5 eV off for Schottky and Frenkel pairs, nearly all in halides, and a like calculation of neutral oxygen vacancies was 0.8 eV off."}, "notes": ["Only the nearest neighbours are listed, so longer bonds may be left out.", "The remaining notes are on the crystal's structure and ground state.", "Without spin–orbit coupling, a narrow gap in r²SCAN+rVV10 of a compound of Sb, Te, Hg or Tl can be too wide as well as too narrow.", "With spin–orbit coupling a gap in r²SCAN+rVV10 is usually too narrow, so it needn't be nearer the real one than the gap without."], "caution": "Some of these results are doubtful; see the notes after them.", "values": {"host_band_gap_eV": 1.15, "stable_charges": [0, -1], "transition_levels": [{"charges": "0/-1", "above_valence_band_eV": 0.17, "below_conduction_band_eV": 0.98}], "formation_energy_with_fermi_level_at_valence_band_top_eV": {"0": 0.92, "-1": 1.09}, "formation_energy_with_fermi_level_in_mid_gap_eV": 0.52, "growth_for_these_energies": {"favours_the_defect": "most", "chemical_potentials_from_elements_at_0_K_eV": {"Sb": -0.02, "Te": -0.2}, "in_equilibrium_with": ["the phases into which the crystal would decompose, in its place", "solid Sb₂Te₃ from the Materials Project", "solid Sb₈Te₉"]}, "opposite_growth": {"chemical_potentials_from_elements_at_0_K_eV": {"Sb": -0.32, "Te": 0.0}, "in_equilibrium_with": ["the phases into which the crystal would decompose, in its place", "elemental Te", "solid Sb₂Te₃ from the Materials Project"], "adds_to_formation_energy_eV": 0.51}, "unpaired_electrons": {"0": 1, "-1": 0}}, "structure": {"cell": {"a": 10.54, "b": 4.187, "c": 14.708}, "sites": [["Sc", "4c", 0.1518, 0.25, 0.0357], ["Sb", "4c", 0.047, 0.25, 0.6447], ["Te", "4c", 0.1666, 0.25, 0.4688], ["Te", "4c", 0.2885, 0.25, 0.2102], ["Te", "4c", 0.4944, 0.25, 0.6212]], "relaxed_in": "r²SCAN+rVV10", "starting_structure": "a calculated one from the Alexandria database"}, "ground_state": {"method": "r²SCAN+rVV10", "program": "our DFT code", "energy_above_hull_meV_per_atom": 21, "magnetic_order": "none"}, "notes_on_the_results": {"notes": ["Charges from +1 to −1 were calculated, in a supercell of 60 atoms whose images lie 10.5 Å apart. There, at one mean-value k-point, away from Γ, VASP relaxed eleven defect structures with PBEsol, and then, with r²SCAN+rVV10, the best at each charge that the defect held. A relaxation stops, often at its first step in the second functional, once it is predicted to gain under 4 meV more in the first or 8 meV in the second, and that gain is counted. One that runs out of steps may have up to 50 meV left. The size correction (after Kumagai and Oba) uses a static permittivity of 19 to 35 by axis. Of three sites it is on the one that is lowest at a charge of −1, by 0.13 and 0.68 eV in PBEsol. Its other charges were started only there, and on another site its levels may differ.", "Aligned by the mean electrostatic potential, HSE06's valence-band top lies 0.16 eV below r²SCAN+rVV10's, and its conduction-band bottom 0.17 eV above r²SCAN+rVV10's, whose gap is 0.83 eV with the supercell's settings. These values leave out spin–orbit coupling, which narrows the ground state's gap by 0.16 eV. Unless it is said below, a deep level stays put while those edges move, so its depth changes by that edge's shift.", "At a charge of 0 the hole has a wide orbital made of the band's own states, so that hole's energy is counted from the valence-band top, and moves with it from r²SCAN to HSE06.", "At a charge of −1, it has 2 Sb at 2.87 Å and 1 Sc at 2.92 Å, where Te had 2 Sb at 2.88 Å and 1 Sc at 2.94 Å, and lies 0.3 Å off the site. At a charge of 0, with one unpaired electron, it has 2 Sb at 2.89 Å and 1 Sc at 2.99 Å, where Te had 2 Sb at 2.88 Å and 1 Sc at 2.94 Å, and lies 0.3 Å off the site.", "These energies put the crystal 21 meV per atom above its competing phases of other formulas, which is within the functional's error, so it is taken as level with them, which narrows the chemical potentials' range or fixes them.", "The following capture's numbers are only for information, and aren't settled, since a carrier has a wide orbital, which so small a cell confines. At a charge of 0 the defect can capture an electron from the conduction-band bottom, which frees 0.98 eV. The atoms then move, by 2.7 amu^½ Å in mass-weighted distance, and give 0.12 eV to phonons, so the emission peaks at 0.86 eV. Of that relaxation, 0.05 eV is the correction for the cell's size, mostly for the ions' polarisation beyond it. The motion and its forces are only those within the cell. They relax too little within the cell for the phonons' energy to be told from noise, but by a classical estimate the band is 0.18 eV wide at half its height at 300 K. As it came, that energy is 18 meV, for a Huang–Rhys factor of 6.5, which is only for information. The two states' parabolas cross 1.6 eV up, which is the classical barrier to capture without light. Any error in HSE06's gap passes into these energies.", "With the Fermi level at the valence-band top, the formation energy is 0.93 eV at a charge of +1. By these runs that charge is never stable, and in a larger cell the defect may not keep it.", "With the Fermi level less than 0.06 eV below the conduction-band bottom its energy is below zero, so it would form until it had pushed the Fermi level back.", "The remaining notes are on the crystal's structure and ground state.", "The ground state's band edges weren't searched for again with spin–orbit coupling, so its gap with that may be too wide."]}, "run_times": {"this_property": ["Our DFT code, r²SCAN single point, 2 runs (20 atoms): 11 s (16 k-points) and 35 s (60 k-points) on 4 vCPUs.", "Our DFT code, r²SCAN single point with band energies, 2 runs (20 atoms, 48 k-points): 9 s (bands at 12 k-points) and 27 s (bands at 75 k-points) on 16 vCPUs (AMD EPYC).", "Our DFT code, r²SCAN single point with band energies (20 atoms, 32 k-points, bands at 4 k-points): 28 s on 4 vCPUs (Intel Xeon 6975P-C).", "Our DFT code, HSE06 single point with band energies (20 atoms, 24 k-points, bands at 5 k-points): 6.2 min on 32 vCPUs (AMD EPYC).", "Our DFT code, r²SCAN DFPT Γ-point phonons, permittivity and Born charges with their ground state (20 atoms, 48 k-points, 180-point k-mesh for the density and further k-points of its own for the field's response): 19 s on one H100 GPU.", "Our DFT code, r²SCAN DFPT Γ-point phonons with their ground state (20 atoms, 144 k-points): 6.0 min on 16 vCPUs (AMD EPYC).", "pydefect, finite-size charge corrections, 12 runs: 2 to 3 s each on 4 vCPUs, summing to 27 s.", "Its runs, timed or not, include those on the perfect crystal, and any on an element, but not those behind its hull of competing phases."]}}